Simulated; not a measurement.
{"formula": "BaAuSn2Ge", "space_group": "I4mm", "property": "optical response and colour of a metal", "method": {"name": "r²SCAN", "program": "dft", "known_error": "In our tests on 21 metals, its reflectance near 633 nm missed the measured one by 4 percentage points in the median, but by 19 to 28 in copper, TiN and AuAl₂, and in an earlier test by 38 in VN."}, "notes": ["The spectrum is that of independent particles, without local fields or spin–orbit coupling. The free electrons' damping isn't calculated, but taken as 0.1 eV. The transitions between bands are smeared by 0.1 eV, and their lifetimes, which would smooth peaks and dips, are left out.", "A reflectance is a flat surface's at normal incidence, and the colour is that of its mirror reflection in daylight. They and ε are means over polarisations. The film is free-standing and has that mean ε, and the sunlight is AM1.5G. The sphere is far smaller than the wavelength, and a value for a range is a mean over photon energy. The dip is the lowest clear local minimum from 390 to 750 nm, and its place is only rough.", "r²SCAN puts the filled d bands of Au too high, so any transitions from them begin too low, in a true metal by some tenths of an eV.", "The lowest plasmon is taken as the first energy at which ε₁ rises through zero with an ε₂ under 2, or under 5 if that zero is sharp. The strongest peak of energy loss can lie far higher. Over 8 eV ε₁ often grazes zero, so the plasmon can be many eV wide, and another zero could have counted. Its energy hasn't been tested against measurement."], "values": {"unscreened_plasma_energy_of_free_electrons_eV": 4.57, "least_unscreened_plasma_energy_over_polarisations_eV": 2.12, "polarisation_of_plasmon_and_onset": "across c", "lowest_plasmon_eV": 11.45, "interband_onset_eV": null, "reflectance_percent": {"450 nm": 58, "550 nm": 60, "633 nm": 58, "650 nm": 57}, "permittivity_at_633_nm": {"ε1": 2.0, "ε2": 25}, "dip_in_reflectance": {"wavelength_nm": 690, "reflectance_percent": 56}, "interband_ε2": {"0.5 eV": 34, "0.75 eV": 26, "1 eV": 28, "1.25 eV": 27, "1.5 eV": 29, "2 eV": 25, "3 eV": 17, "5 eV": 5.4}, "colour_CIELAB": {"L*": 82, "a*": -1, "b*": 1, "C*": 2}, "sunlight_absorbed_by_an_opaque_piece_percent": 40, "daylight_through_a_10_nm_film_percent": 18, "width_of_hyperbolic_range_eV": 0.0, "absorption_of_a_small_sphere_in_water_um2_per_um3": {"400 to 700 nm": 13, "700 to 1350 nm": 4.1}, "mean_interband_ε2_from_800_to_2500_nm": 28}, "structure": {"cell": {"a": 4.928, "c": 10.888}, "sites": [["Ba", "2a", 0, 0, 0], ["Au", "2a", 0, 0, 0.3671], ["Sn", "4b", 0, 0.5, 0.2439], ["Ge", "2a", 0, 0, 0.6036]], "relaxed_in": "r²SCAN", "starting_structure": "a calculated one from the Open Quantum Materials Database"}, "ground_state": {"method": "r²SCAN", "program": "dft", "energy_above_hull_meV_per_atom": 22, "magnetic_order": "none"}, "notes_on_the_results": {"notes": ["The free electrons' plasma energy is 4.57 eV (5.4 across c and 2.1 along c). The plasmon is given for light polarised across c, where the crystal conducts best. With the transitions between bands, the lowest plasmon lies at 11.45 eV, where that polarisation's ε₁ rises through zero and ε₂, with the free electrons' part, is 0.80.", "For light polarised across c, the ε₂ of the transitions between bands is already over 1 at 0.3 eV, the lowest energy that is looked at, so no onset is given. A clear window, in which it stays under 1 just above the plasmon, is looked for only where the plasmon lies under 5 eV.", "At 633 nm, by axis, ε is −4.4 + 25i across c and 15 + 24i along c. Depending on the polarisation, it reflects 61% across c and 52% along c, a contrast of 9 points.", "The absorption of a small sphere of it in water has no strong, clear peak between 0.5 and 5 eV, but rises to 101 μm² per μm³ by 5 eV. The sphere's plasmon needs ε₁ near −3.5 and a small ε₂.", "From 0.38 eV to 2.75 eV, ε₁ is negative for one polarisation and positive for another. But to count as hyperbolic it has to be larger in size than ε₂ in both, and no such range is 0.05 eV wide. Within that stretch it comes nearest at 0.62 eV, where ε is −46 + 51i across c and 13 + 14i along c."]}, "run_times": {"this_property": ["r²SCAN single point with independent-particle optics (5 atoms, 512 k-points, 79 bands, k·p interpolation between the k-points): 63 s on 4 vCPUs (AMD EPYC)."]}}